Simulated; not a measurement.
{"material": "amorphous In₆₀Al₄₀ oxide", "family": "amorphous oxide semiconductors", "design": {"base": "In", "second": "Al", "second_percent": 40, "third": null, "third_percent": 0, "fourth": null, "fourth_percent": 0}, "nominal_atomic_percent": {"Al": 16.0, "In": 24.0, "O": 60.0}, "method": "One cell of this glass, which learned potentials quenched from the melt and DFT then relaxed. One cell's values scatter about the glass's. Springs kept the hot anions from pairing. So fast a quench leaves more disorder than a real glass has, and the composition may really crystallise or unmix. VASP then calculated the cells in r²SCAN+rVV10 at one k-point, without spin. A cell counts as relaxed if no force is over 0.15 eV/Å. A learned potential proposes how the ions follow a strain or a field, and directions in which it slides are pinned. That can leave one cell's modulus a fifth too high. The moduli are Voigt's averages, an upper bound. Neighbours are counted within 1.32 times the cation's usual distance to its three nearest anions, and their means are over the cations. The mean bond length averages each kind of bond's median. The formation energy is from the elements' crystals and molecules, whose runs had their own cutoff and k-meshes, with no correction. The electrons' responses are plain r²SCAN's. The spectrum is of independent electrons on a finer mesh, with the empty bands raised by HSE06's shift. Tauc's line is fitted where α is 30,000 to 200,000 per cm, and no gap is given where it ends well below the cells' lowest transitions. The index is at 633 nm, from ε∞ in a finite field, with that spectrum's dispersion.", "check_against_measurements": {"summary": "Against measurements on dense films and bulk glasses of oxides and oxynitrides, this method's mean error, and its root-mean-square error in a change, were: density 1% low and 5% (45 cases); Young's modulus 18% low and 21% (29 cases); index 1% high and 3% (34 cases); dielectric constant κ 3% low and 37% (76 cases); Tauc gap 13% low and 23% (31 cases, and 1 with no value). Over amorphous materials of all sorts, they were 1% high and 2% for 50 bond lengths, and 1% high and 13% for 53 coordination numbers. No formation energy or thermal conductivity was compared.", "properties": {"density": {"bar": "met", "least_change_taken_as_resolved": "12%"}, "Young's modulus": {"bar": "missed, with an error in a change of 21% (23% among films), against a bar of 11% and 64% for predicting no change", "least_change_taken_as_resolved": "26%"}, "refractive index": {"bar": "missed, with an error in a change of 4.1% among films, against a bar of 3.5% and 19% for predicting no change", "least_change_taken_as_resolved": "7%"}, "dielectric constant κ": {"bar": "missed, with an error in a change of 37% (45% among films), against a bar of 15% and 90% for predicting no change", "least_change_taken_as_resolved": "57%"}, "mean bond length": {"bar": "missed, with an error in a change of 2.7% among films, against a bar of 2% and 22% for predicting no change", "least_change_taken_as_resolved": "4%"}, "mean coordination number": {"bar": "missed, with an error in a change of 13% (15% among films), against a bar of 10% and 69% for predicting no change", "least_change_taken_as_resolved": "17%"}}}, "atoms_in_the_cell": {"Al": 16, "In": 24, "O": 60}, "density_g_per_cm3": 5.507, "youngs_modulus_gpa": 108.016, "mean_coordination": 5.025, "mean_bond_length_angstrom": 2.028, "formation_energy_ev_per_atom": -2.348, "static_dielectric_constant": 13.082, "refractive_index": 1.93, "bulk_modulus_gpa": 82.409, "shear_modulus_gpa": 42.143, "electronic_dielectric_constant": 3.586, "hse06_gap_between_levels_at_gamma_ev": 2.873, "failures": [], "structure_from_the_learned_potential": {"cubic_cell_side_angstrom": 10.792, "positions_angstrom": {"Al": [[8.45, 0.095, 3.208], [10.24, 6.404, 5.046], [4.06, 4.717, 5.077], [4.329, 7.691, 6.365], [7.02, 6.221, 10.271], [8.281, 8.099, 1.912], [9.036, 2.029, 10.677], [9.546, 9.02, 6.283], [5.408, 8.722, 9.387], [0.181, 8.801, 3.234], [1.571, 7.179, 9.869], [1.218, 7.43, 7.236], [9.597, 7.849, 9.182], [5.318, 1.495, 7.353], [3.198, 7.033, 3.372], [6.47, 9.831, 5.946]], "In": [[0.414, 10.235, 10.445], [0.326, 1.341, 7.702], [6.563, 2.289, 4.732], [9.497, 3.334, 4.178], [3.018, 10.139, 8.325], [9.66, 5.636, 1.735], [0.723, 0.996, 2.353], [7.494, 6.647, 7.22], [5.6, 0.538, 10.739], [2.759, 9.769, 4.979], [10.641, 4.588, 9.89], [3.236, 9.142, 1.189], [2.893, 2.496, 10.03], [4.184, 5.81, 0.541], [7.034, 5.756, 4.046], [1.637, 4.131, 2.614], [6.91, 3.328, 1.415], [8.178, 3.493, 7.809], [5.881, 9.288, 3.097], [2.636, 2.063, 5.454], [8.196, 10.642, 8.475], [4.975, 4.674, 8.156], [1.323, 4.493, 7.251], [3.918, 1.777, 2.41]], "O": [[1.584, 0.689, 9.289], [2.572, 0.645, 3.74], [3.149, 5.574, 2.414], [8.144, 4.508, 2.816], [9.759, 10.629, 6.952], [9.471, 9.503, 9.726], [9.148, 1.772, 8.862], [4.736, 10.604, 1.891], [4.615, 2.241, 0.422], [9.882, 4.681, 7.958], [2.599, 8.308, 6.528], [2.158, 0.249, 6.549], [2.683, 7.28, 0.362], [7.776, 8.727, 6.458], [7.769, 9.777, 1.979], [3.158, 3.533, 4.064], [4.754, 1.532, 5.678], [1.29, 9.836, 1.511], [5.49, 7.161, 10.136], [10.279, 8.22, 4.871], [4.18, 1.183, 8.626], [1.49, 8.766, 9.068], [7.93, 7.403, 9.052], [5.786, 4.434, 4.905], [2.153, 2.334, 1.373], [0.644, 4.933, 0.987], [10.261, 7.911, 7.493], [8.261, 2.94, 5.778], [4.39, 7.958, 2.477], [4.81, 8.865, 7.735], [1.91, 8.302, 3.613], [1.868, 6.254, 8.408], [0.791, 2.722, 6.244], [1.206, 3.248, 9.0], [10.644, 6.807, 10.11], [4.963, 9.065, 5.2], [10.178, 10.41, 3.394], [3.432, 4.158, 6.666], [7.191, 7.604, 3.26], [5.432, 6.415, 6.956], [3.705, 4.504, 9.759], [0.476, 2.647, 3.514], [3.812, 6.497, 4.932], [6.138, 2.972, 7.69], [8.554, 6.01, 5.543], [7.097, 10.555, 4.427], [6.143, 5.079, 0.673], [0.86, 6.148, 6.027], [8.161, 6.801, 0.743], [9.01, 3.775, 0.179], [5.726, 2.513, 2.897], [6.666, 9.92, 9.688], [10.556, 5.284, 3.713], [9.982, 7.778, 2.238], [10.257, 1.069, 0.645], [7.378, 1.65, 0.257], [8.335, 1.823, 3.227], [7.04, 5.1, 8.786], [6.62, 0.322, 7.132], [4.1, 9.694, 10.178]]}}, "structure_relaxed_by_dft": {"cubic_cell_side_angstrom": 10.774, "positions_angstrom": {"Al": [[8.436, 0.138, 3.17], [10.251, 6.411, 5.018], [4.065, 4.706, 5.072], [4.326, 7.676, 6.363], [7.003, 6.195, 10.256], [8.265, 8.115, 1.892], [9.019, 2.009, 10.657], [9.541, 9.012, 6.254], [5.38, 8.69, 9.381], [0.212, 8.821, 3.188], [1.562, 7.15, 9.87], [1.216, 7.427, 7.238], [9.563, 7.826, 9.17], [5.28, 1.484, 7.332], [3.205, 7.018, 3.369], [6.487, 9.834, 5.912]], "In": [[0.41, 10.187, 10.44], [0.325, 1.34, 7.698], [6.539, 2.286, 4.745], [9.492, 3.348, 4.19], [3.002, 10.117, 8.324], [9.664, 5.66, 1.714], [0.714, 1.012, 2.352], [7.507, 6.615, 7.195], [5.601, 0.512, 10.764], [2.762, 9.759, 4.981], [10.619, 4.561, 9.86], [3.222, 9.12, 1.218], [2.883, 2.478, 10.013], [4.184, 5.786, 0.55], [7.016, 5.771, 4.032], [1.63, 4.139, 2.613], [6.952, 3.319, 1.45], [8.152, 3.464, 7.807], [5.869, 9.286, 3.103], [2.594, 2.059, 5.427], [8.167, 10.608, 8.463], [4.968, 4.665, 8.153], [1.324, 4.484, 7.235], [3.906, 1.796, 2.416]], "O": [[1.571, 0.669, 9.296], [2.55, 0.637, 3.728], [3.157, 5.556, 2.418], [8.158, 4.541, 2.823], [9.741, 10.615, 6.94], [9.44, 9.477, 9.719], [9.127, 1.757, 8.847], [4.706, 10.586, 1.924], [4.596, 2.214, 0.422], [9.843, 4.676, 7.937], [2.589, 8.291, 6.508], [2.124, 0.251, 6.545], [2.682, 7.264, 0.373], [7.772, 8.716, 6.425], [7.74, 9.791, 1.954], [3.168, 3.525, 4.051], [4.716, 1.503, 5.654], [1.254, 9.786, 1.544], [5.465, 7.122, 10.115], [10.302, 8.226, 4.851], [4.142, 1.182, 8.597], [1.477, 8.73, 9.051], [7.9, 7.385, 9.027], [5.792, 4.426, 4.896], [2.135, 2.336, 1.366], [0.657, 4.918, 0.963], [10.234, 7.899, 7.48], [8.25, 2.913, 5.774], [4.413, 7.922, 2.47], [4.755, 8.833, 7.747], [1.934, 8.294, 3.595], [1.862, 6.233, 8.405], [0.759, 2.727, 6.224], [1.197, 3.218, 8.964], [10.612, 6.789, 10.099], [4.973, 9.056, 5.202], [10.15, 10.411, 3.387], [3.425, 4.151, 6.654], [7.198, 7.624, 3.261], [5.439, 6.407, 6.942], [3.693, 4.481, 9.751], [0.488, 2.654, 3.528], [3.819, 6.487, 4.93], [6.113, 2.962, 7.642], [8.564, 6.005, 5.506], [7.094, 10.592, 4.407], [6.143, 5.049, 0.681], [0.864, 6.141, 6.026], [8.134, 6.808, 0.734], [8.997, 3.757, 0.181], [5.731, 2.491, 2.899], [6.644, 9.882, 9.676], [10.589, 5.303, 3.681], [9.965, 7.791, 2.218], [10.244, 1.053, 0.639], [7.36, 1.64, 0.25], [8.353, 1.868, 3.151], [7.033, 5.072, 8.775], [6.595, 0.318, 7.122], [4.087, 9.674, 10.19]]}}, "run_times": ["melt and quench on the learned potential PET-MAD-S 1.6, 6 runs (100 atoms): 2,269 to 4,224 s each on 16 vCPUs (AMD EPYC, Intel Xeon).", "r²SCAN+rVV10 relaxation in VASP, 6 runs (100 atoms): 556 to 1,866 s each on 16 vCPUs (AMD EPYC, Intel Xeon).", "r²SCAN response to a field in VASP, 4 runs (100 atoms): 1,176 to 2,407 s each on 16 vCPUs (AMD EPYC, Intel Xeon).", "r²SCAN+rVV10 force constants in VASP, 4 runs (100 atoms): 546 to 1,045 s each on 16 vCPUs (AMD EPYC, Intel Xeon).", "r²SCAN+rVV10 elastic constants in VASP, 6 runs (100 atoms): 1,019 to 1,671 s each on 16 vCPUs (AMD EPYC).", "HSE06 levels in VASP, 4 runs (100 atoms): 154 to 188 s each on 16 vCPUs (AMD EPYC, Intel Xeon).", "r²SCAN optical spectrum in VASP, 4 runs (100 atoms): 939 to 2,953 s each on 16 vCPUs (AMD EPYC, Intel Xeon)."]}